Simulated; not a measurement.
{"material": "amorphous Fe₇₃Co₁₅B₁₂", "nominal_atomic_percent": {"B": 12.0, "Co": 15.0, "Fe": 73.0}, "how_its_cells_were_made": "The learned potential PET-OMat-S 1.0 cooled 4 melts of about 100 atoms (starting temperature 2600 to 2800 K) at 72 to 76 K/ps, with its pressure corrected to DFT's, to 45% of their starting temperature, and then to 300 K in a few ps. VASP, in r²SCAN at one k-point, with collinear spin from a ferromagnetic start, then relaxed each glass's atoms and volume at 0 K. So fast a quench leaves more disorder than a real glass has, and the composition may really crystallise or unmix.", "cell": "Number 4 of 4. One cell's values scatter about the glass's.", "atoms_in_the_cell": {"B": 12, "Co": 16, "Fe": 75}, "structure": {"method": "A learned potential's quench, relaxed in r²SCAN by VASP.", "cubic_cell_side_angstrom": 10.468, "positions_angstrom": {"B": [[5.2, 5.64, 4.64], [5.59, 9.41, 2.95], [3.54, 5.95, 0.77], [0.73, 8.18, 8.52], [7.99, 9.81, 6.23], [5.64, 8.92, 1.2], [8.37, 6.34, 9.32], [8.96, 10.2, 3.15], [10.36, 1.9, 5.56], [7.43, 3.86, 1.25], [0.55, 6.94, 5.59], [3.28, 4.82, 7.44]], "Co": [[9.28, 1.58, 9.03], [2.77, 1.11, 8.61], [7.01, 6.72, 5.05], [8.0, 8.1, 8.3], [7.35, 2.84, 7.67], [0.97, 1.74, 1.27], [0.6, 5.88, 3.82], [6.45, 7.51, 2.42], [0.41, 3.59, 4.73], [5.12, 1.43, 9.56], [10.23, 8.13, 4.01], [3.6, 4.05, 1.54], [3.06, 1.78, 0.34], [3.98, 1.94, 4.97], [0.98, 8.71, 6.36], [4.86, 7.38, 0.26]], "Fe": [[2.72, 4.11, 4.03], [7.05, 0.36, 7.94], [3.08, 6.5, 4.81], [1.26, 8.25, 1.57], [2.83, 0.33, 6.17], [2.01, 8.78, 4.11], [4.29, 7.95, 8.53], [7.64, 2.37, 2.6], [4.83, 6.29, 6.68], [4.85, 0.34, 1.38], [8.0, 5.39, 7.45], [6.34, 2.24, 5.61], [8.61, 6.76, 3.19], [5.09, 7.92, 4.42], [5.2, 3.59, 3.61], [10.03, 10.22, 5.18], [9.86, 7.66, 10.02], [1.49, 4.79, 8.38], [6.94, 5.04, 3.17], [3.88, 10.22, 3.9], [4.59, 10.16, 7.85], [8.52, 9.92, 9.94], [8.78, 1.29, 6.7], [5.75, 5.19, 0.69], [0.95, 2.57, 9.36], [5.53, 4.24, 8.11], [3.84, 5.69, 9.22], [0.43, 10.17, 2.73], [7.5, 9.0, 4.19], [2.14, 2.84, 6.66], [1.05, 3.76, 2.42], [7.36, 1.77, 10.44], [2.31, 6.91, 7.42], [5.49, 2.75, 1.18], [1.97, 7.18, 9.99], [9.95, 4.96, 9.54], [10.01, 3.57, 7.25], [4.6, 5.94, 2.69], [8.2, 5.76, 0.93], [9.21, 8.68, 1.66], [5.69, 10.36, 5.62], [9.89, 1.86, 3.32], [9.26, 5.51, 5.35], [6.27, 8.35, 6.81], [1.43, 5.14, 6.05], [6.27, 6.49, 8.86], [9.54, 3.29, 0.79], [0.02, 5.99, 1.39], [5.77, 1.13, 3.39], [1.6, 1.39, 4.29], [3.43, 2.04, 2.7], [3.78, 8.28, 2.18], [7.32, 7.81, 0.22], [7.25, 10.13, 1.8], [8.53, 3.19, 5.07], [9.19, 4.35, 2.94], [10.18, 6.59, 7.67], [3.41, 3.33, 9.08], [4.2, 4.1, 5.84], [8.89, 7.88, 5.99], [9.74, 9.59, 7.86], [6.05, 9.65, 9.77], [0.69, 0.97, 7.38], [1.75, 4.58, 0.26], [7.63, 4.18, 9.62], [6.63, 4.54, 5.72], [3.48, 9.6, 10.26], [9.31, 0.81, 1.24], [4.69, 1.99, 7.28], [2.27, 9.36, 8.22], [2.24, 6.14, 2.3], [0.74, 10.11, 10.21], [3.69, 8.57, 6.19], [7.94, 0.83, 4.51], [2.48, 10.4, 1.88]]}}, "density": {"method": "The volume that VASP's r²SCAN gave after the learned potential's quench.", "known_error": "Against 31 measured amorphous metals it was 3% high on average, and its root-mean-square error in a change was 9%.", "g_per_cm3": 7.62}}